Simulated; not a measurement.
{"formula": "Li2PbHgBr6", "space_group": "R3", "property": "band gap", "method": {"name": "HSE06, without phonons or spin–orbit coupling, but for the values that name the coupling", "program": "dft", "known_error": "In our tests on ten halides of Tl or Pb, HSE06 without spin–orbit coupling missed the measured gap by 0.3 eV on average, either way."}, "notes": ["HSE06's band edges were sought on its k-mesh, at points where the ground state's bands lie at or near their edges, and where its own levels pointed to a narrower gap. So a place that symmetry doesn't fix is usually taken from those bands, and is only rough.", "The change that spin–orbit coupling makes to the gap is from HSE06 made self-consistent with it.", "In our tests on five halides of Tl or Pb, HSE06's gap with the coupling was 0.4 to 1.0 eV narrower than the measured one.", "Coordinates of k are in the reciprocal axes of the conventional cell."], "structure": {"cell": {"a": 7.055, "c": 19.093}, "sites": [["Li", "3a", 0, 0, 0], ["Li", "3a", 0, 0, 0.4954], ["Pb", "3a", 0, 0, 0.6957], ["Hg", "3a", 0, 0, 0.1969], ["Br", "9b", 0.0005, 0.3577, 0.2531], ["Br", "9b", 0.0103, 0.6209, 0.7577]], "relaxed_in": "r²SCAN+rVV10", "starting_structure": "a calculated one from the Alexandria database"}, "values": {"band_gap_eV": 2.98, "gap_type": "indirect", "valence_top_at": "near k = (0.3, −0.2, 0.61)", "conduction_bottom_at": "zone-boundary point k = (0.5, 0, 0.5)", "least_direct_gap_eV": 3.13, "least_direct_gap_at": "near k = (0.33, −0.15, 0.39)", "band_gap_with_spin_orbit_eV": 2.81, "least_direct_gap_with_spin_orbit_eV": 2.91}, "ground_state": {"method": "r²SCAN+rVV10", "program": "dft", "energy_above_hull_meV_per_atom": 43, "band_gap_eV": 2.36, "band_gap_with_spin_orbit_eV": 2.23, "magnetic_order": "none"}, "run_times": {"this_property": ["HSE06 single point with band energies, 2 runs (10 atoms): 23 s (16 k-points, bands at 5 k-points) and 73 s (50 k-points, bands at 4 k-points) on 16 vCPUs (Intel Xeon).", "HSE06+SOC single point with band energies (10 atoms, 16 k-points, bands at 5 k-points): 3.0 min on 16 vCPUs (Intel Xeon).", "Together these used 74 vCPU-minutes."]}}